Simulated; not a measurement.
{"material": "amorphous SiO₂/largely crystalline HfO₂ with an oxide layer of Al, at 3.6×10¹⁴ cations/cm²", "family": "thinner and thicker dipole layers between amorphous silica and largely crystalline hafnia", "design": {"dopant": "Al", "codopant": null, "share": 50, "cations": 4}, "added_cations_1e14_per_cm2": {"Al": 3.63}, "method": "Learned potentials made this structure. NEP89 quenched the two films, and PET-MAD relaxed them, and then, with every mass set to 25 u, melted the middle of the stack at 5000 K, held it at 3200 K for 4.5 ps, cooled it to 1400 K in 9 ps and then to 100 K, and relaxed it. r²SCAN at 500 eV (PAW, Γ point, dipole correction) then relaxed it for up to 12 steps, towards 0.12 eV/Å. Atoms tagged 0 stayed where the potentials put them, and those tagged 2 moved as one body. The undoped stacks' and crystalline oxides' values were calculated beforehand in the DFT code, with the same PAW files. A threshold shift is the vacuum step of a blank, which is the same stack with a layer of HfO₂, less this stack's. The blank's layer has as many cations as this one. What HSE06 adds to the blank is taken from a blank with eight. No cell was tested for whether bonds still join the silica to the hafnia.", "check_against_measurements": "At this dose the method failed its check. With La, Al and Y, mean shifts from the blank were 0.165 V off, where predicting no shift gives 0.166, though the three came out in the measured order. From the stack with no layer, which wasn't the check's zero, they were 0.05 V off. The measured values were interpolated or scaled from other doses, and the other elements and quantities are unchecked at this one. Measured with Al alone, in other stacks: +40 mV for each 10¹⁴/cm² (Suarez-Segovia et al., IEEE Electron Device Letters), and +0.12 V for 0.56 nm of its oxide (Zheng et al., IEEE Transactions on Electron Devices, 2022).", "limits": "There is no silicon channel, gate metal or fixed charge, and the layer was put at the interface by hand. The potentials have no explicit long-range electrostatics. PET-MAD's energies favour large dipoles more than r²SCAN's do, so it probably exaggerates differences between layers. The slab's free faces can set its gap. The melt's height is fixed by an assumed volume for each oxide, which the added thickness mostly repeats.", "note": "This is one small glass. Its step scatters from glass to glass by 0.6 to 1.2 V, depending on the layer, so only the mean of many is a prediction. A state's shares are as the DFT code divides it among the atoms, and another division would give other shares.", "zero_of_the_shifts": "The blank only adds HfO₂ to HfO₂, which should shift nothing, yet its vacuum step lies 0.21 ± 0.05 V from that of the stack with no layer, for an unknown cause. So the zero of these shifts is unsure by about that much, and those from the blank were mostly more negative than the measured ones.", "threshold_shift_of_all_cells_V": {"mean": 0.254, "standard_error": 0.081, "cells": 128, "mean_from_the_stack_with_no_layer": 0.468}, "r2SCAN": {"vacuum_step_hafnia_less_silica_eV": -0.882, "slab_gap_eV": 4.384, "highest_filled_state_shares": {"Si": 0.0, "O": 0.95, "Hf": 0.05, "Al": 0.0}, "lowest_empty_state_shares": {"Si": 0.0, "O": 0.42, "Hf": 0.57, "Al": 0.0}, "threshold_shift_V": -0.558, "largest_force_left_eV_per_angstrom": 0.082, "dopants": {"Al": {"effective_coordination_number": 3.95, "oxygen_bond_angstrom": 1.771, "share_of_its_oxygens_on_Si": 0.57, "share_of_its_oxygens_on_Hf": 0.5}}, "Si_O_Si_bridges": 41, "oxygens_on_one_Si": 13, "O_O_bonds": 0}, "structure_from_the_learned_potentials": {"cell_angstrom": [10.5, 10.5, 27.0], "elements": "Si Si Si O O Si O Si O O O O O Si O Si O Si O O O Si O O Si O O O O O Si Si Si O Si Si O Si O O O O Si O Si O O O O O Si Si O O O Si Si O O O Si O O Si O O O O O O O O O O Hf O Hf Hf Hf O O Hf O O O O O O Hf Hf O Hf Hf O O Hf Hf O O Hf Hf Hf O O O Hf O Hf O Hf Hf O O O O O Hf O O Hf O O O O O O O O O O Hf O O O O O Hf O O Hf O O O Hf O O Al O O Al O Al Al O", "tags": "0111111110000101010111011111001000110011111001111100000000010000100101112111222211211221122121221212212121112212111211221111212112112221212222211111111111", "positions_angstrom": [[6.223, 4.49, 6.416], [6.762, 4.521, 9.373], [10.424, 0.339, 12.14], [3.921, 3.328, 10.843], [9.129, 0.687, 12.996], [1.425, 5.655, 10.485], [1.046, 5.005, 9.068], [0.357, 3.193, 12.152], [3.208, 6.293, 16.209], [4.187, 0.811, 5.766], [7.568, 8.087, 5.868], [6.368, 3.982, 7.944], [7.666, 4.291, 5.668], [4.72, 8.547, 14.105], [9.73, 7.758, 7.349], [4.374, 1.93, 11.605], [4.166, 2.169, 7.96], [8.817, 7.686, 14.096], [9.373, 4.705, 7.603], [10.364, 9.656, 11.031], [3.133, 1.159, 12.356], [2.579, 10.162, 12.595], [4.89, 8.663, 6.221], [0.813, 2.89, 13.724], [6.821, 8.783, 11.909], [5.097, 5.182, 12.221], [7.691, 5.864, 9.392], [6.944, 9.889, 10.755], [3.679, 10.112, 8.059], [10.27, 10.38, 7.076], [7.429, 0.049, 9.336], [9.988, 9.17, 8.09], [6.169, 7.696, 6.676], [6.127, 0.39, 8.241], [6.466, 6.908, 9.588], [4.303, 4.9, 10.907], [9.416, 6.224, 5.319], [9.2, 7.764, 5.814], [9.645, 3.547, 9.935], [3.026, 5.823, 10.615], [3.356, 9.432, 13.799], [1.018, 4.581, 11.67], [1.082, 8.774, 10.364], [8.571, 9.499, 8.767], [10.389, 3.931, 8.615], [6.292, 7.51, 11.025], [8.212, 1.341, 9.816], [6.904, 3.541, 10.578], [0.86, 7.178, 10.63], [10.399, 8.019, 13.897], [9.216, 4.729, 5.973], [3.746, 9.859, 6.439], [6.428, 7.874, 8.3], [5.076, 3.48, 5.811], [2.205, 9.547, 5.899], [0.645, 10.102, 5.743], [0.906, 2.618, 6.074], [0.977, 9.071, 8.71], [0.717, 1.18, 5.271], [5.355, 5.51, 9.671], [3.995, 2.358, 6.34], [5.842, 6.102, 6.378], [2.51, 2.918, 5.948], [4.596, 0.791, 8.722], [4.62, 0.947, 10.319], [0.59, 2.769, 7.694], [10.373, 3.712, 5.397], [2.404, 9.322, 11.188], [10.183, 8.895, 5.048], [5.684, 9.174, 12.964], [5.491, 2.106, 12.738], [4.443, 7.001, 13.98], [9.56, 4.78, 20.13], [5.268, 1.566, 15.833], [7.617, 4.915, 15.72], [4.372, 6.26, 18.401], [0.812, 0.645, 20.423], [6.06, 8.553, 21.52], [2.556, 3.307, 21.522], [6.06, 10.027, 20.131], [0.213, 3.103, 17.826], [9.723, 1.169, 17.685], [6.06, 2.055, 19.937], [1.097, 0.832, 18.354], [3.964, 8.819, 17.871], [4.308, 2.01, 21.895], [0.81, 2.015, 21.895], [4.251, 0.863, 18.189], [5.935, 2.109, 17.748], [9.56, 3.309, 21.522], [2.562, 10.03, 20.136], [9.148, 7.848, 17.585], [6.057, 3.306, 21.522], [0.489, 7.42, 16.521], [0.81, 7.263, 21.896], [9.563, 8.558, 21.524], [3.827, 10.391, 16.443], [2.56, 2.057, 19.937], [8.098, 8.356, 12.783], [4.31, 0.643, 20.422], [4.308, 5.892, 20.415], [9.17, 2.299, 14.318], [6.063, 7.304, 19.933], [8.83, 5.814, 17.28], [7.806, 2.01, 21.893], [0.27, 9.277, 15.436], [3.627, 3.672, 14.084], [2.248, 2.462, 17.807], [7.811, 7.26, 21.889], [0.809, 5.897, 20.419], [5.71, 7.845, 17.834], [0.806, 4.457, 21.949], [9.477, 3.98, 15.505], [4.104, 3.4, 17.867], [2.135, 9.259, 16.238], [4.309, 4.452, 21.943], [0.194, 4.869, 16.911], [1.098, 5.933, 18.353], [9.566, 2.06, 19.939], [2.561, 8.556, 21.522], [5.154, 9.051, 15.603], [6.597, 3.885, 17.265], [8.225, 6.204, 14.313], [7.732, 1.125, 18.16], [7.808, 4.453, 21.945], [7.463, 8.616, 18.145], [9.562, 10.03, 20.135], [9.927, 0.996, 15.677], [9.211, 3.248, 12.384], [6.059, 4.777, 20.13], [2.378, 7.452, 17.517], [1.916, 3.984, 16.232], [4.312, 7.258, 21.889], [2.559, 7.307, 19.935], [9.571, 7.309, 19.936], [10.013, 9.647, 17.401], [7.809, 5.892, 20.418], [6.246, 6.397, 16.612], [2.557, 4.78, 20.134], [7.81, 0.642, 20.422], [4.312, 9.7, 21.947], [7.809, 9.702, 21.948], [0.812, 9.706, 21.952], [4.64, 5.032, 16.846], [5.625, 4.567, 14.962], [2.535, 1.535, 15.952], [2.236, 2.952, 14.83], [0.528, 1.718, 11.424], [7.349, 2.865, 14.688], [4.484, 5.283, 13.802], [1.077, 10.375, 13.263], [8.416, 2.717, 10.808], [5.555, 2.693, 14.409], [8.678, 8.455, 15.571]]}, "structure_after_r2SCAN": {"cell_angstrom": [10.5, 10.5, 27.0], "elements": "Si Si Si O O Si O Si O O O O O Si O Si O Si O O O Si O O Si O O O O O Si Si Si O Si Si O Si O O O O Si O Si O O O O O Si Si O O O Si Si O O O Si O O Si O O O O O O O O O O Hf O Hf Hf Hf O O Hf O O O O O O Hf Hf O Hf Hf O O Hf Hf O O Hf Hf Hf O O O Hf O Hf O Hf Hf O O O O O Hf O O Hf O O O O O O O O O O Hf O O O O O Hf O O Hf O O O Hf O O Al O O Al O Al Al O", "tags": "0111111110000101010111011111001000110011111001111100000000010000100101112111222211211221122121221212212121112212111211221111212112112221212222211111111111", "positions_angstrom": [[6.223, 4.49, 6.416], [6.646, 4.538, 9.389], [10.221, 0.45, 12.065], [3.755, 3.406, 10.706], [8.894, 0.809, 12.864], [1.302, 5.732, 10.48], [1.019, 5.024, 9.065], [0.121, 3.313, 12.08], [2.777, 6.515, 16.023], [4.187, 0.811, 5.766], [7.568, 8.087, 5.868], [6.368, 3.982, 7.944], [7.666, 4.291, 5.668], [4.494, 8.689, 14.042], [9.73, 7.758, 7.349], [4.158, 2.019, 11.511], [4.166, 2.169, 7.96], [8.527, 7.784, 13.997], [9.373, 4.705, 7.603], [10.266, 9.748, 10.972], [2.859, 1.292, 12.195], [2.366, 10.311, 12.579], [4.89, 8.663, 6.221], [0.499, 3.016, 13.663], [6.589, 8.866, 11.833], [4.95, 5.232, 12.155], [7.572, 5.878, 9.51], [6.826, 9.945, 10.684], [3.679, 10.112, 8.059], [10.27, 10.38, 7.076], [7.42, 0.055, 9.298], [9.988, 9.17, 8.09], [6.169, 7.696, 6.676], [6.127, 0.39, 8.241], [6.342, 6.93, 9.596], [4.155, 4.964, 10.837], [9.416, 6.224, 5.319], [9.2, 7.764, 5.814], [9.584, 3.582, 9.912], [2.9, 5.931, 10.616], [3.209, 9.734, 13.835], [0.849, 4.689, 11.659], [0.987, 8.826, 10.378], [8.571, 9.499, 8.767], [10.389, 3.931, 8.615], [5.994, 7.606, 10.966], [8.212, 1.347, 9.748], [6.758, 3.491, 10.533], [0.706, 7.237, 10.617], [10.106, 8.141, 13.82], [9.216, 4.729, 5.973], [3.746, 9.859, 6.439], [6.428, 7.874, 8.3], [5.076, 3.48, 5.811], [2.205, 9.547, 5.899], [0.645, 10.102, 5.743], [0.906, 2.618, 6.074], [0.977, 9.071, 8.71], [0.717, 1.18, 5.271], [5.223, 5.533, 9.599], [3.995, 2.358, 6.34], [5.842, 6.102, 6.378], [2.51, 2.918, 5.948], [4.596, 0.791, 8.722], [4.531, 0.982, 10.307], [0.59, 2.769, 7.694], [10.373, 3.712, 5.397], [2.282, 9.337, 11.256], [10.183, 8.895, 5.048], [5.484, 9.296, 12.91], [5.209, 2.211, 12.686], [4.107, 7.175, 13.794], [9.083, 5.003, 19.969], [4.879, 1.719, 15.697], [7.238, 5.063, 15.621], [3.888, 6.484, 18.224], [0.334, 0.868, 20.262], [5.583, 8.776, 21.359], [2.079, 3.53, 21.361], [5.583, 10.25, 19.969], [-0.176, 3.279, 17.681], [9.273, 1.346, 17.553], [5.582, 2.278, 19.776], [0.643, 1.011, 18.202], [3.554, 9.042, 17.735], [3.831, 2.233, 21.734], [0.333, 2.238, 21.734], [3.726, 1.093, 18.016], [5.49, 2.302, 17.622], [9.082, 3.532, 21.361], [2.084, 10.253, 19.975], [8.783, 8.001, 17.5], [5.58, 3.528, 21.36], [0.093, 7.655, 16.414], [0.333, 7.486, 21.734], [9.086, 8.781, 21.363], [3.434, 10.545, 16.264], [2.083, 2.28, 19.776], [7.883, 8.417, 12.636], [3.832, 0.866, 20.26], [3.83, 6.115, 20.254], [8.824, 2.463, 14.196], [5.586, 7.526, 19.772], [8.451, 5.967, 17.125], [7.328, 2.233, 21.732], [-0.136, 9.467, 15.329], [3.244, 3.879, 13.896], [1.871, 2.595, 17.665], [7.334, 7.483, 21.728], [0.332, 6.12, 20.258], [5.298, 8.042, 17.616], [0.329, 4.68, 21.787], [9.126, 4.14, 15.356], [3.703, 3.601, 17.759], [1.737, 9.457, 16.098], [3.831, 4.674, 21.782], [-0.181, 5.016, 16.764], [0.636, 6.151, 18.204], [9.089, 2.282, 19.777], [2.083, 8.779, 21.361], [4.886, 9.122, 15.575], [6.199, 4.035, 17.143], [7.88, 6.325, 14.204], [7.274, 1.298, 18.026], [7.331, 4.676, 21.783], [7.061, 8.734, 17.986], [9.085, 10.253, 19.974], [9.538, 1.169, 15.556], [8.972, 3.384, 12.285], [5.582, 5.0, 19.969], [1.98, 7.653, 17.381], [1.604, 4.165, 16.138], [3.834, 7.481, 21.728], [2.081, 7.53, 19.774], [9.093, 7.532, 19.775], [9.559, 9.835, 17.281], [7.331, 6.115, 20.256], [5.83, 6.519, 16.495], [2.08, 5.002, 19.972], [7.332, 0.865, 20.261], [3.835, 9.923, 21.786], [7.331, 9.925, 21.786], [0.335, 9.928, 21.791], [4.182, 5.222, 16.702], [5.239, 4.711, 14.857], [2.164, 1.702, 15.786], [1.913, 3.143, 14.724], [0.318, 1.832, 11.371], [7.005, 3.024, 14.589], [4.157, 5.444, 13.658], [0.856, 10.5, 13.217], [8.309, 2.736, 10.72], [5.227, 2.857, 14.317], [8.315, 8.604, 15.422]]}, "run_times": ["melt and quench of 2 cells with the learned potential PET-MAD, 64 runs (154 atoms): 1,910 to 7,190 s each on 4 vCPUs (AMD EPYC, Intel Xeon).", "r²SCAN relaxation, 128 runs (154 atoms): 103 to 840 s each on 16 vCPUs (AMD EPYC, Intel Xeon).", "HSE06 single point, 4 runs (154 atoms): 361 to 595 s each on 16 vCPUs (AMD EPYC)."]}